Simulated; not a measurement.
{"formula": "Zn7O2(AsO6)(AsO4)", "space_group": "Imma", "property": "refractive index and optical absorption", "method": {"name": "r²SCAN by independent particles, moved to HSE06's gap, without excitons, local fields, phonons or spin–orbit coupling", "program": "dft", "known_error": "In our tests on 54 crystals with direct gaps over 1.2 eV, it missed the refractive index measured below the gap by 3% on average, while Abbe numbers were about a quarter too high, and absorption near the edge was often only half the measured."}, "notes": ["The onsets share the error of HSE06's gap. In our tests on 31 oxides and halides of Zn, Cd, Ga, In, Ge, Sn or Sb, HSE06's gap was nearly always narrower than the measured one, by 0.55 eV on average.", "The remaining notes are on the crystal's structure and ground state.", "The gap of an oxide of Zn, Cd, In or tetravalent Sn in r²SCAN is often half the real one."], "values": {"refractive_index_at_long_wavelengths": 1.92, "electronic_permittivity": 3.68, "refractive_index_at_589_nm": 1.95, "refractive_index_at_589_nm_by_polarisation": {"along a": 1.95, "along b": 1.96, "along c": 1.95}, "birefringence_at_long_wavelengths": 0.019, "birefringence_at_589_nm": 0.018, "abbe_number": null, "onset_of_direct_absorption_at_1_per_μm_eV": 4.06, "onset_above_band_gap_eV": 1.41, "onset_of_direct_absorption_at_10_per_μm_eV": 4.96, "direct_absorption_at_589_nm_per_μm": 0, "efficiency_of_an_ideal_solar_cell_0.5_μm_thick_by_direct_absorption_percent": 0.2}, "structure": {"cell": {"a": 5.835, "b": 18.117, "c": 8.478}, "sites": [["Zn", "4c", 0.25, 0.25, 0.25], ["Zn", "8g", 0.25, 0.0905, 0.25], ["Zn", "8h", 0, 0.0709, 0.6319], ["Zn", "8h", 0, 0.1638, 0.9791], ["As", "4a", 0, 0, 0], ["As", "4e", 0, 0.25, 0.6234], ["O", "8h", 0, 0.0086, 0.2166], ["O", "8h", 0, 0.17, 0.2206], ["O", "8h", 0, 0.1724, 0.7352], ["O", "8i", 0.2404, 0.25, 0.5102], ["O", "16j", 0.2211, 0.0736, 0.9955]], "relaxed_in": "r²SCAN", "starting_structure": "a guess, made by putting other elements into another crystal's structure, and relaxing or resizing it with learned potentials"}, "ground_state": {"method": "r²SCAN", "program": "dft", "energy_above_hull_meV_per_atom": 0, "magnetic_order": "none"}, "notes_on_the_results": {"notes": ["Every transition is moved up by 1.26 eV, which makes the least direct gap 2.67 eV, as in HSE06. That is also its band gap, to within 0.02 eV.", "The transition across r²SCAN's least direct gap, at Γ, is forbidden or nearly so: its Kane energy 2|p|²/m is under 0.01 eV. The first transition at that point whose mean Kane energy is 1 eV or more lies 1.46 eV higher.", "Direct absorption that is under 1 per μm, but can still matter in a thick piece, begins at the least direct gap of 2.67 eV.", "Some polarisation reaches 1 per μm at 4.02 eV, and at 4.13 eV all of them do, a spread of 0.11 eV. By axis, it is first reached at 4.13 eV along a, 4.02 eV along b and 4.12 eV along c.", "Up to 10 eV, the mean ε₂, smoothed by 0.1 eV, has a peak of 1.9 at 6.3 eV.", "The mean index rises by 0.0272 from 656 to 486 nm, for an Abbe number of 35.1, which doesn't count, since the crystal absorbs at or near those wavelengths.", "Sunlight (AM1.5G) offers 4.4 mA/cm² above the band gap of 2.66 eV, of which a film 500 nm thick on a mirror, with no reflection at its front, absorbs 0.1. With only the radiative loss of a perfect absorber with that gap, a film's efficiency would be 0.2%."]}, "run_times": {"this_property": ["HSE06 single point with band energies (42 atoms, 48 k-points, bands at 1 k-point): 38 s on 32 vCPUs (AMD EPYC).", "r²SCAN single point with independent-particle optics (42 atoms, 48 k-points, 292 bands, k·p interpolation between the k-points): 60 s on 16 vCPUs (AMD EPYC).", "r²SCAN single point with independent-particle optics (42 atoms, 48 k-points, 1 k-point for the optics, 51 empty bands): 27 s on 16 vCPUs (AMD EPYC).", "Together these used 43 vCPU-minutes."]}}